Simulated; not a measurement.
{"formula": "CeMg5Ru2", "space_group": "P4_2/ncm", "property": "plasma frequency and Fermi velocity", "method": {"name": "r²SCAN", "program": "The DFT code and BoltzTraP2 26.3.1", "known_error": "In our tests on 28 metals, its plasma frequencies missed the measured ones by 13% in the median and were mostly too high, most of all in the magnets Fe and FeSn, at 1.7 and 2.6 times the measured."}, "notes": ["BoltzTraP2 interpolated the bands from 576 irreducible k-points. The sums over the Fermi surface are at 300 K, without spin–orbit coupling. The plasma frequency is Drude's, unscreened. All electrons are taken to have one mean free path λ, which isn't calculated. Correlations that make electrons heavier are left out.", "Where Ce's 4f states lie at the Fermi level, their correlation can make the real velocity and plasma frequency far lower.", "The remaining notes are on the crystal's structure and ground state.", "r²SCAN leaves the 4f electron of trivalent Ce at the Fermi level, which can make an insulator a metal. A partly filled 4f shell has several states in r²SCAN, and a calculation can end in one that is up to 0.1 eV per atom above the lowest."], "structure": {"origin_choice": 2, "cell": {"a": 9.576, "c": 7.264}, "sites": [["Ce", "4e", 0.25, 0.25, 0.0788], ["Mg", "4c", 0, 0, 0.5], ["Mg", "16j", 0.0517, 0.7021, 0.6496], ["Ru", "8i", 0.0883, 0.0883, 0.1581]], "relaxed_in": "r²SCAN", "starting_structure": "a calculated one from the Materials Project"}, "values": {"plasma_frequency_eV": 1.54, "rms_fermi_velocity_1e5_m_per_s": 2.43, "resistivity_times_mean_free_path_1e-16_ohm_m2": 56.2, "lowest_plasma_frequency_eV": 1.28, "highest_plasma_frequency_eV": 1.65, "resistivity_times_mean_free_path_along_best_axis_1e-16_ohm_m2": 49.3, "resistivity_times_mean_free_path_along_worst_axis_1e-16_ohm_m2": 78.6}, "ground_state": {"method": "r²SCAN", "program": "dft", "energy_above_hull_meV_per_atom": 0, "magnetic_order": "none"}, "notes_on_the_results": {"notes": ["The plasma frequency is 1.65 eV in the ab plane and 1.28 along c, with a root mean square of 1.54. On their own k-mesh, these sums have 0.32 states per eV and atom at the Fermi level.", "The resistivity times λ is 49.3 × 10⁻¹⁶ Ω m² in the ab plane and 78.6 along c, with a harmonic mean of 56.2."]}, "run_times": {"this_property": ["r²SCAN single point with band energies, 9 runs (32 atoms, 72 k-points): from 23 s (bands at 42 k-points) to 2.2 min (bands at 576 k-points) on 16 vCPUs (AMD EPYC), summing to 13 min.", "BoltzTraP2, band interpolation and Boltzmann transport, 5 runs (32 atoms): from 2 s (9 bands, 24 irreducible k-points) to 6 s (11 bands, 576 irreducible k-points) on 4 vCPUs (AMD EPYC), summing to 16 s.", "Together these used 3.4 vCPU-hours."]}}